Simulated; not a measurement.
{"formula": "FeAs2", "space_group": "Pnnm", "property": "orbital make-up of the electronic states", "method": {"name": "r²SCAN, with Löwdin's projections of the states", "program": "our DFT code", "known_error": "In our tests on 61 crystals, our DFT code and VASP agreed within 0.05 eV on a centre and 1 point on a share nine times in ten, but another choice of orbitals often changes a share by 10 to 60% of itself, and typically moves a centre by 0.1 eV, or by 0.3 for an early metal's d and 0.7 for a metal's p."}, "notes": ["Our DFT code projects the states on free atoms' orbitals, made orthogonal by Löwdin's method, and our own script averages over energy, so counts and shares are approximate.", "A shell's centre is the mean energy of the middle 80% of its filled states, over all its element's atoms, and its marks are the means around their 10% and 90% points. Its count includes its share of the bonds, so a formally empty shell has one too.", "Energies are from the valence-band top, and states are counted down to −12 eV, or −17 for As 4s and As 4p. A shell may have gaps between its marks, so its centre is a mean and needn't be a level. Weight in a distant band can pull a mark far out, and the centre too.", "The shares of the highest filled and the lowest empty state are means over any states that are degenerate with them. Those within 0.3 eV can differ, since a flatter band nearby can outweigh that state.", "The rest of the states lies in shells that aren't named, such as most elements' outer s, or in no orbital, as between the atoms. Most metals' empty p shells aren't projected on, so their neighbours' counts and shares take in part of that weight."], "structure": {"cell": {"a": 5.25, "b": 5.966, "c": 2.873}, "sites": [["Fe", "2a", 0, 0, 0], ["As", "4g", 0.1787, 0.363, 0]], "relaxed_in": "r²SCAN", "starting_structure": "a measured one from the Crystallography Open Database"}, "values": {"filled_shells": {"Fe 3d": {"electrons_per_atom": 7.0, "centre_eV": -1.36, "lower_mark_eV": -3.7, "upper_mark_eV": -0.3}, "As 4s": {"electrons_per_atom": 1.7, "centre_eV": -10.79, "lower_mark_eV": -13.4, "upper_mark_eV": -5.8}, "As 4p": {"electrons_per_atom": 3.4, "centre_eV": -3.42, "lower_mark_eV": -7.9, "upper_mark_eV": -0.9}}, "shares_within_0.3_eV_of_the_valence_band_top_percent": {"Fe 3d": 79, "As 4p": 18, "As 4s": 1, "the rest": 2}, "shares_within_0.3_eV_of_the_conduction_band_bottom_percent": {"Fe 3d": 81, "As 4p": 17, "As 4s": 2, "the rest": 1}, "shares_of_the_highest_filled_state_percent": {"Fe 3d": 73, "As 4p": 25, "As 4s": 1, "the rest": 2}, "shares_of_the_lowest_empty_state_percent": {"Fe 3d": 81, "As 4p": 18, "As 4s": 1, "the rest": 1}}, "ground_state": {"method": "r²SCAN", "program": "our DFT code", "energy_above_hull_meV_per_atom": 0, "magnetic_order": "none"}, "notes_on_the_results": {"notes": ["The remaining notes are on the crystal's structure and ground state.", "At its size, the gap in r²SCAN is typically 20 to 40% too narrow, by our tests, and can be under half the real one."]}, "run_times": {"this_property": ["Our DFT code, r²SCAN single point with density of states (6 atoms, 300 k-points, 2,090-point k-mesh for the density of states): 6 s on 16 vCPUs (AMD EPYC)."]}}